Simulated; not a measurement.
{"formula": "Ba3Ca2(PO4)3F", "space_group": "P6_3/m", "property": "refractive index and optical absorption", "method": {"name": "r²SCAN by independent particles, moved to HSE06's gap, without excitons, local fields, phonons or spin–orbit coupling", "program": "dft", "known_error": "In our tests on 54 crystals with direct gaps over 1.2 eV, it missed the refractive index measured below the gap by 3% on average, while Abbe numbers were about a quarter too high, and absorption near the edge was often only half the measured."}, "notes": ["The onsets share the error of HSE06's gap. In our tests on 19 crystals other than halides to which it gave over 6 eV, HSE06 missed the measured gap, mostly an edge of absorption, by 0.65 eV on average, and was usually too narrow.", "The remaining notes are on the crystal's structure and ground state.", "The gap in r²SCAN is typically 20 to 30% too narrow, by our tests."], "values": {"refractive_index_at_long_wavelengths": 1.67, "electronic_permittivity": 2.78, "refractive_index_at_589_nm": 1.68, "refractive_index_at_589_nm_by_polarisation": {"across c": 1.68, "along c": 1.69}, "birefringence_at_long_wavelengths": 0.009, "birefringence_at_589_nm": 0.009, "abbe_number": 69, "onset_of_direct_absorption_at_1_per_μm_eV": 7.68, "onset_above_band_gap_eV": 0.74, "onset_of_direct_absorption_at_10_per_μm_eV": 8.01, "direct_absorption_at_589_nm_per_μm": 0, "efficiency_of_an_ideal_solar_cell_0.5_μm_thick_by_direct_absorption_percent": 0.0}, "structure": {"cell": {"a": 9.851, "c": 7.427}, "sites": [["Ba", "6h", 0.0263, 0.2655, 0.25], ["Ca", "4f", "1/3", "2/3", 0.5043], ["P", "6h", 0.4178, 0.3827, 0.25], ["O", "6h", 0.1399, 0.6247, 0.25], ["O", "6h", 0.5465, 0.1443, 0.25], ["O", "12i", 0.0732, 0.3514, 0.5825], ["F", "2a", 0, 0, 0.25]], "relaxed_in": "r²SCAN", "starting_structure": "a calculated one from the Open Quantum Materials Database"}, "ground_state": {"method": "r²SCAN", "program": "dft", "energy_above_hull_meV_per_atom": 28, "magnetic_order": "none"}, "notes_on_the_results": {"notes": ["Every transition is moved up by 1.05 eV, which makes the least direct gap 6.95 eV, as in HSE06. That is also its band gap, to within 0.02 eV.", "The transition across r²SCAN's least direct gap, at Γ, is forbidden or nearly so: its Kane energy 2|p|²/m is under 0.01 eV. The first transition at that point whose mean Kane energy is 1 eV or more lies 1.16 eV higher.", "Direct absorption that is under 1 per μm, but can still matter in a thick piece, begins at the least direct gap of 6.95 eV.", "Some polarisation reaches 1 per μm at 7.67 eV, and at 7.84 eV all of them do, a spread of 0.17 eV. By axis, it is first reached at 7.67 eV across c and 7.84 eV along c.", "Up to 14 eV, the mean ε₂, smoothed by 0.1 eV, has peaks of 3.4 at 10.8 eV and 3.0 at 12.3 eV."]}, "run_times": {"this_property": ["HSE06 single point with band energies (42 atoms, 12 k-points, bands at 4 k-points): 41 s on 16 vCPUs (AMD EPYC).", "r²SCAN single point with independent-particle optics (42 atoms, 36 k-points, 334 bands, k·p interpolation between the k-points): 3.5 min on 4 vCPUs (AMD EPYC).", "r²SCAN single point with independent-particle optics (42 atoms, 36 k-points, 1 k-point for the optics, 139 empty bands): 25 s on 16 vCPUs (AMD EPYC).", "Together these used 32 vCPU-minutes."]}}